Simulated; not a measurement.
{"material": "amorphous SiO₂/largely crystalline HfO₂ with an oxide layer of 50% Ga and 50% Sn", "family": "dipole layers between amorphous silica and largely crystalline hafnia", "design": {"dopant": "Sn", "codopant": "Ga", "share": 50}, "added_cations_1e14_per_cm2": {"Ga": 3.63, "Sn": 3.63}, "method": "Learned potentials made this structure. NEP89 quenched the two films, and PET-MAD relaxed them, and then, with every mass set to 25 u, melted the middle of the stack at 5000 K, held it at 3200 K for 4.5 ps, cooled it to 1400 K in 9 ps and then to 100 K, and relaxed it. r²SCAN at 500 eV (PAW, Γ point, dipole correction) then relaxed it for up to 12 steps, towards 0.12 eV/Å. Atoms tagged 0 stayed where the potentials put them, and those tagged 2 moved as one body. The undoped stacks' and crystalline oxides' values were calculated beforehand in the DFT code, with the same PAW files. A threshold shift is the vacuum step of a blank, which is the same stack with a layer of HfO₂, less this stack's.", "check_against_measurements": "This method missed its check: for six elements, differences between mean shifts were 0.32 V off, where 0.25 was allowed and predicting no change gives 0.44. That supports a large change's direction, and not its size. The other quantities are unchecked. No measured shift was compared for Ga. No measured shift was compared for Sn.", "limits": "There is no silicon channel, gate metal or fixed charge, and the layer was put at the interface by hand. The potentials have no explicit long-range electrostatics. PET-MAD's energies favour large dipoles more than r²SCAN's do, so it probably exaggerates differences between layers. The slab's free faces can set its gap. The melt's height is fixed by an assumed volume for each oxide, which the added thickness mostly repeats.", "note": "This is one small glass. Its step scatters from glass to glass by 0.6 to 1.2 V, depending on the layer, so only the mean of many is a prediction. A state's shares are as the DFT code divides it among the atoms, and another division would give other shares.", "zero_of_the_shifts": "The blank only adds HfO₂ to HfO₂, which should shift nothing, yet its vacuum step lies 0.26 ± 0.05 V from that of the stack with no layer, for an unknown cause. So the zero of these shifts is unsure by about that much, and those from the blank were mostly more negative than the measured ones.", "threshold_shift_of_all_cells_V": {"mean": 0.035, "standard_error": 0.071, "cells": 122, "mean_from_the_stack_with_no_layer": 0.296}, "r2SCAN": {"vacuum_step_hafnia_less_silica_eV": -2.51, "slab_gap_eV": 3.09, "highest_filled_state_shares": {"O": 0.96, "Si": 0.0, "Hf": 0.01, "Ga": 0.01, "Sn": 0.02}, "lowest_empty_state_shares": {"O": 0.55, "Si": 0.0, "Hf": 0.15, "Ga": 0.02, "Sn": 0.27}, "threshold_shift_V": 1.233, "largest_force_left_eV_per_angstrom": 0.094, "dopants": {"Ga": {"effective_coordination_number": 4.26, "oxygen_bond_angstrom": 1.878, "share_of_its_oxygens_on_Si": 0.29, "share_of_its_oxygens_on_Hf": 0.57}, "Sn": {"effective_coordination_number": 4.34, "oxygen_bond_angstrom": 1.993, "share_of_its_oxygens_on_Si": 0.18, "share_of_its_oxygens_on_Hf": 0.65}}, "Si_O_Si_bridges": 44, "oxygens_on_one_Si": 8, "O_O_bonds": 0}, "structure_from_the_learned_potentials": {"cell_angstrom": [10.5, 10.5, 29.0], "elements": "O O O O O O Si O Si Si Si O O O O O Si Si Si O O O O O O Si Si Si O O O Si O O O O Si O O O O Si O O O O Si Si O O Si Si O O Si O O O O O Si Si Si Si O O O Si O O O Si O O Hf O O Hf Hf Hf O O O Hf O O O O Hf O O O Hf O O Hf O O O O Hf O Hf O O Hf O O O O O O Hf Hf Hf O Hf Hf O O O Hf Hf O Hf O O O Hf O Hf O O O O O O O O Hf Hf O O Hf O Ga O O Ga O O Ga Sn O Sn O O Ga O O Sn O O O Sn O", "tags": "0100011001001011101011011001110111101000011011110111000011000001101010102222111211211221221221212221112212222111221111111222111212112121212222111111111111111111111111", "positions_angstrom": [[2.609, 7.785, 8.287], [7.351, 4.498, 11.066], [5.663, 5.964, 8.504], [4.306, 8.141, 6.339], [8.296, 1.01, 6.175], [6.933, 6.695, 12.491], [8.098, 0.414, 11.304], [8.242, 5.737, 7.499], [5.286, 4.387, 8.438], [10.082, 4.545, 11.693], [10.488, 8.053, 6.453], [6.395, 3.799, 7.428], [3.477, 3.921, 12.306], [2.153, 3.563, 5.719], [4.922, 3.966, 9.985], [1.154, 9.777, 9.512], [3.609, 4.546, 10.784], [8.825, 5.439, 6.012], [1.283, 8.207, 9.131], [3.838, 4.085, 7.776], [4.756, 0.583, 10.496], [3.716, 6.156, 10.958], [0.274, 1.742, 6.008], [7.376, 1.857, 11.663], [7.143, 10.207, 10.171], [6.728, 1.001, 6.506], [0.624, 3.317, 6.253], [2.126, 0.877, 13.783], [7.671, 6.857, 9.842], [9.607, 0.662, 10.724], [6.477, 1.127, 8.133], [5.818, 0.166, 9.326], [1.03, 4.626, 12.338], [5.206, 10.146, 13.003], [6.801, 3.8, 13.552], [6.797, 8.0, 7.523], [0.983, 3.452, 9.359], [1.538, 8.068, 5.935], [9.853, 0.628, 8.203], [2.889, 5.972, 6.264], [6.051, 10.086, 6.082], [2.801, 7.41, 11.49], [1.181, 1.87, 9.628], [4.785, 4.361, 5.359], [2.894, 0.635, 12.379], [2.296, 4.192, 9.911], [2.153, 3.954, 13.259], [0.206, 0.584, 9.559], [9.567, 6.902, 5.715], [10.205, 4.018, 10.171], [4.139, 10.275, 11.79], [7.793, 6.072, 11.254], [9.976, 4.324, 5.683], [4.895, 9.647, 8.403], [7.15, 6.618, 8.316], [6.222, 2.207, 5.522], [0.759, 0.097, 13.77], [1.448, 7.444, 10.547], [7.487, 4.775, 5.25], [0.604, 3.731, 7.807], [3.409, 4.463, 6.242], [5.507, 8.925, 7.085], [6.265, 3.812, 5.808], [7.616, 3.348, 12.216], [3.631, 8.8, 11.3], [0.049, 7.833, 8.104], [9.211, 3.485, 12.566], [2.859, 7.511, 6.703], [9.36, 5.998, 11.707], [9.984, 9.557, 6.104], [8.328, 10.015, 12.596], [9.77, 0.587, 6.596], [8.868, 3.577, 21.736], [1.875, 8.828, 21.743], [7.118, 10.242, 22.222], [3.618, 1.182, 23.75], [0.127, 4.727, 20.08], [3.595, 1.368, 17.002], [1.644, 3.254, 19.645], [5.37, 2.329, 23.324], [5.03, 1.809, 18.578], [5.547, 4.666, 18.033], [3.624, 8.873, 23.702], [0.424, 0.627, 18.256], [6.596, 8.675, 15.262], [1.871, 6.106, 21.934], [7.121, 6.432, 23.746], [2.369, 6.783, 19.261], [7.12, 4.991, 22.22], [1.871, 3.578, 21.739], [5.474, 0.894, 16.269], [5.373, 3.575, 21.738], [3.619, 10.241, 22.225], [7.218, 7.486, 19.942], [8.87, 8.826, 21.74], [7.092, 6.178, 18.372], [0.121, 6.432, 23.748], [5.368, 0.854, 21.936], [7.12, 1.183, 23.746], [6.105, 9.609, 17.923], [0.597, 6.052, 18.216], [3.222, 3.126, 16.509], [8.869, 2.329, 23.321], [3.621, 3.624, 23.696], [5.172, 7.119, 18.484], [1.872, 7.577, 23.326], [1.87, 0.856, 21.935], [0.119, 1.184, 23.748], [3.622, 6.43, 23.746], [7.212, 2.267, 19.803], [0.028, 6.401, 16.408], [1.266, 4.143, 17.891], [0.12, 10.243, 22.224], [3.62, 4.991, 22.22], [8.816, 8.754, 19.545], [2.514, 6.188, 16.844], [5.542, 3.42, 19.644], [3.0, 6.784, 14.895], [7.151, 4.802, 20.029], [8.926, 10.216, 17.977], [7.453, 5.75, 15.869], [5.371, 7.578, 23.322], [1.87, 2.329, 23.324], [0.119, 8.874, 23.699], [5.53, 8.786, 19.593], [1.646, 9.629, 17.914], [8.258, 7.734, 17.72], [8.87, 0.853, 21.934], [1.822, 8.686, 19.636], [5.368, 8.826, 21.737], [6.88, 0.919, 18.217], [0.139, 9.998, 20.092], [5.371, 6.103, 21.931], [3.572, 4.346, 19.847], [7.118, 8.875, 23.696], [2.283, 1.591, 18.73], [7.12, 3.626, 23.698], [7.144, 10.133, 20.087], [0.117, 3.625, 23.695], [0.12, 4.993, 22.221], [8.871, 7.578, 23.325], [8.871, 6.105, 21.934], [9.597, 8.544, 14.95], [8.855, 3.488, 19.46], [3.726, 8.503, 15.396], [9.321, 2.073, 16.017], [10.393, 2.169, 19.581], [8.913, 5.065, 18.093], [9.574, 10.024, 13.886], [8.625, 0.564, 15.292], [8.336, 2.353, 17.594], [9.18, 5.272, 16.1], [8.246, 9.081, 16.212], [2.427, 7.181, 13.036], [6.494, 5.682, 14.121], [10.445, 7.564, 19.416], [1.783, 2.489, 13.867], [1.443, 3.541, 16.028], [3.128, 0.613, 15.08], [4.686, 5.881, 14.683], [5.057, 9.872, 14.945], [9.986, 3.735, 15.511], [0.616, 1.712, 16.566], [3.665, 9.557, 20.021], [3.791, 5.715, 18.215], [2.088, 4.777, 14.664]]}, "structure_after_r2SCAN": {"cell_angstrom": [10.5, 10.5, 29.0], "elements": "O O O O O O Si O Si Si Si O O O O O Si Si Si O O O O O O Si Si Si O O O Si O O O O Si O O O O Si O O O O Si Si O O Si Si O O Si O O O O O Si Si Si Si O O O Si O O O Si O O Hf O O Hf Hf Hf O O O Hf O O O O Hf O O O Hf O O Hf O O O O Hf O Hf O O Hf O O O O O O Hf Hf Hf O Hf Hf O O O Hf Hf O Hf O O O Hf O Hf O O O O O O O O Hf Hf O O Hf O Ga O O Ga O O Ga Sn O Sn O O Ga O O Sn O O O Sn O", "tags": "0100011001001011101011011001110111101000011011110111000011000001101010102222111211211221221221212221112212222111221111111222111212112121212222111111111111111111111111", "positions_angstrom": [[2.609, 7.785, 8.287], [7.372, 4.41, 10.987], [5.663, 5.964, 8.504], [4.306, 8.141, 6.339], [8.296, 1.01, 6.175], [6.898, 6.583, 12.438], [8.124, 0.329, 11.218], [8.242, 5.737, 7.499], [5.286, 4.387, 8.438], [10.061, 4.451, 11.674], [10.488, 8.053, 6.453], [6.395, 3.799, 7.428], [3.498, 3.867, 12.24], [2.153, 3.563, 5.719], [4.937, 3.928, 9.972], [1.154, 9.758, 9.527], [3.618, 4.518, 10.733], [8.825, 5.439, 6.012], [1.281, 8.194, 9.124], [3.838, 4.085, 7.776], [4.824, 0.574, 10.477], [3.742, 6.123, 10.905], [0.274, 1.742, 6.008], [7.366, 1.74, 11.618], [7.188, 10.128, 10.076], [6.728, 1.001, 6.506], [0.624, 3.317, 6.253], [2.2, 0.77, 13.686], [7.687, 6.827, 9.838], [9.636, 0.682, 10.711], [6.477, 1.127, 8.133], [5.85, 0.145, 9.293], [1.006, 4.509, 12.331], [5.283, 10.01, 12.899], [6.73, 3.676, 13.445], [6.797, 8.0, 7.523], [0.991, 3.427, 9.34], [1.538, 8.068, 5.935], [9.853, 0.628, 8.203], [2.889, 5.972, 6.264], [6.051, 10.086, 6.082], [2.826, 7.374, 11.421], [1.224, 1.847, 9.601], [4.785, 4.361, 5.359], [2.978, 0.599, 12.292], [2.286, 4.197, 9.886], [2.187, 3.871, 13.186], [0.228, 0.577, 9.539], [9.567, 6.902, 5.715], [10.198, 3.948, 10.153], [4.2, 10.21, 11.712], [7.793, 5.99, 11.212], [9.976, 4.324, 5.683], [4.895, 9.647, 8.403], [7.15, 6.618, 8.316], [6.222, 2.207, 5.522], [0.823, 0.013, 13.624], [1.446, 7.409, 10.53], [7.487, 4.775, 5.25], [0.604, 3.731, 7.807], [3.409, 4.463, 6.242], [5.507, 8.925, 7.085], [6.265, 3.812, 5.808], [7.59, 3.245, 12.132], [3.654, 8.76, 11.208], [0.049, 7.833, 8.104], [9.174, 3.388, 12.525], [2.859, 7.511, 6.703], [9.348, 5.908, 11.709], [9.984, 9.557, 6.104], [8.37, 9.837, 12.44], [9.77, 0.587, 6.596], [8.966, 3.28, 21.482], [1.973, 8.531, 21.489], [7.216, 9.944, 21.967], [3.716, 0.885, 23.496], [0.228, 4.446, 19.842], [3.734, 1.186, 16.811], [1.74, 2.981, 19.392], [5.468, 2.032, 23.07], [5.141, 1.54, 18.381], [5.623, 4.402, 17.782], [3.722, 8.576, 23.447], [0.523, 0.345, 18.009], [6.744, 8.394, 15.028], [1.969, 5.809, 21.679], [7.219, 6.135, 23.491], [2.485, 6.5, 19.106], [7.218, 4.694, 21.966], [1.969, 3.281, 21.485], [5.647, 0.704, 16.064], [5.471, 3.278, 21.483], [3.717, 9.944, 21.97], [7.311, 7.215, 19.676], [8.968, 8.529, 21.485], [7.184, 5.908, 18.1], [0.22, 6.135, 23.494], [5.467, 0.557, 21.682], [7.218, 0.886, 23.492], [6.158, 9.36, 17.672], [0.693, 5.806, 17.991], [3.35, 2.956, 16.365], [8.967, 2.032, 23.067], [3.719, 3.327, 23.441], [5.252, 6.841, 18.244], [1.97, 7.28, 23.071], [1.968, 0.559, 21.681], [0.218, 0.887, 23.494], [3.72, 6.133, 23.492], [7.319, 1.997, 19.56], [0.074, 6.199, 16.208], [1.354, 3.893, 17.658], [0.218, 9.946, 21.97], [3.718, 4.694, 21.965], [8.906, 8.485, 19.293], [2.544, 6.05, 16.721], [5.656, 3.162, 19.4], [3.027, 6.706, 14.816], [7.248, 4.53, 19.771], [9.034, 9.953, 17.726], [7.522, 5.525, 15.745], [5.469, 7.281, 23.067], [1.968, 2.032, 23.069], [0.217, 8.577, 23.445], [5.614, 8.51, 19.328], [1.719, 9.33, 17.667], [8.355, 7.492, 17.482], [8.968, 0.556, 21.679], [1.926, 8.407, 19.393], [5.466, 8.529, 21.482], [6.99, 0.662, 17.962], [0.243, 9.732, 19.848], [5.469, 5.806, 21.677], [3.674, 4.071, 19.617], [7.216, 8.578, 23.442], [2.384, 1.318, 18.48], [7.218, 3.328, 23.443], [7.243, 9.849, 19.83], [0.215, 3.328, 23.44], [0.218, 4.696, 21.967], [8.969, 7.281, 23.07], [8.969, 5.808, 21.679], [9.765, 8.326, 14.674], [8.957, 3.208, 19.208], [3.855, 8.378, 15.367], [9.42, 1.832, 15.785], [10.502, 1.896, 19.329], [9.018, 4.806, 17.872], [9.676, 9.841, 13.66], [8.709, 0.311, 15.096], [8.438, 2.111, 17.362], [9.267, 5.022, 15.898], [8.411, 8.795, 15.956], [2.478, 7.142, 12.973], [6.479, 5.55, 14.043], [10.541, 7.304, 19.192], [1.861, 2.392, 13.828], [1.541, 3.283, 15.811], [3.192, 0.453, 14.96], [4.705, 5.765, 14.68], [5.233, 9.648, 14.816], [10.068, 3.5, 15.306], [0.701, 1.474, 16.347], [3.759, 9.296, 19.784], [3.871, 5.437, 17.989], [2.161, 4.673, 14.59]]}, "run_times": ["melt and quench of 2 cells with the learned potential PET-MAD, 64 runs (166 atoms): 2,485 to 5,979 s each on 4 vCPUs (AMD EPYC, Intel Xeon).", "r²SCAN relaxation, 128 runs (166 atoms): 150 to 1,558 s each on 16 vCPUs (AMD EPYC, Intel Xeon).", "HSE06 single point, 4 runs (166 atoms): 434 to 637 s each on 16 vCPUs (AMD EPYC)."]}